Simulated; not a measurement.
{"formula": "FeNi8Pt2", "space_group": "C2/m", "property": "magnetic ground state among collinear orders", "method": {"name": "r²SCAN", "program": "dft", "known_error": "On metals of V to Ni other than oxides and halides in our tests, it told rightly whether a magnet has a net moment or is an antiferromagnet in 82 of 96, made strong magnets' net moments 14% too large on average, and gave moments to 13 of 22 that have no magnetic order. Its competing phases and elements may have used any of our builds. Put on one zero, their energies agreed within 0.13 meV per atom in nine of ten, but about one magnetic run in fifty ended in another state."}, "notes": ["The moments are spins alone, and a site's is that within a sphere whose radius is about 0.4 of its atom's shortest bond.", "A label such as Ni1 counts that element's sites, in the structure's order.", "The values with spin–orbit coupling rest on a further run, with no atom moved and the spins started along c. All the others leave it out.", "Moments that are too large can reverse the polarisation's sign, as they do in iron.", "r²SCAN puts the magnetic metals Cr, Fe and Co too low in energy beside many of their compounds, so one that has been made can seem unstable, most of all where that element is among its competing phases.", "In our tests r²SCAN made most magnetic metals' net moments too large, a few by over half. A weak moment can be several times too large, and even a large one may not be real."], "caution": "Some of these results are doubtful; see the notes after them.", "values": {"magnetic_order": "ferromagnetic", "kind_of_order_is_decided_in_this_method": true, "net_moment_μB_per_formula_unit": 9.65, "magnetisation_T": 0.88, "site_moments_μB": {"Fe": 3.18, "Ni1": 0.82, "Ni2": 0.82, "Ni3": 0.8, "Ni4": 0.84, "Pt": 0.31}, "spin_polarisation_at_fermi_level_percent": -65, "with_spin_orbit": {"sizes_of_spin_moments_μB": {"Fe": 3.18, "Ni": 0.81, "Pt": 0.3}, "net_spin_moment_μB_per_formula_unit": 9.61}, "without_it_on_the_same_k_points": {"sizes_of_spin_moments_μB": {"Fe": 3.18, "Ni": 0.82, "Pt": 0.31}, "net_spin_moment_μB_per_formula_unit": 9.69}, "list_of_orders": [{"order": "parallel spins", "energy_meV_per_magnetic_atom": 0}, {"order": "spins opposed in none of the Fe–Fe pairs at 3.60 Å, none at 5.70 Å and all at 6.73 Å", "energy_meV_per_magnetic_atom": 32}, {"order": "spins opposed in none of the Fe–Fe pairs at 3.60 Å, all at 5.70 Å and none at 6.73 Å", "energy_meV_per_magnetic_atom": 45}, {"order": "spins opposed in none of the Fe–Fe pairs at 3.60 Å, all at 5.70 Å and all at 6.73 Å", "energy_meV_per_magnetic_atom": 55}, {"order": "spins opposed in all of the Fe–Fe pairs at 3.60 Å, none at 5.70 Å and half at 6.73 Å", "energy_meV_per_magnetic_atom": 102}]}, "structure": {"cell": {"a": 12.962, "b": 3.6, "c": 5.703, "beta": 105.88}, "sites": [["Fe", "2a", 0, 0, 0], ["Ni", "4i", 0.0854, 0, 0.4448], ["Ni", "4i", 0.1761, 0, 0.9126], ["Ni", "4i", 0.3689, 0, 0.8256], ["Ni", "4i", 0.458, 0, 0.2709], ["Pt", "4i", 0.2778, 0, 0.3549]], "relaxed_in": "r²SCAN", "starting_structure": "a calculated one from the Alexandria database"}, "ground_state": {"method": "r²SCAN", "program": "dft", "energy_above_hull_meV_per_atom": 30}, "notes_on_the_results": {"notes": ["By their coarse meshes of k-points, the list's energies can be several meV off.", "The polarisation is averaged over about 0.1 eV, and is negative since it favours the minority spin.", "This is the lowest state found from ten collinear starts. The list's distances and energies, per Fe or Ni atom, are from rougher runs with fewer k-points, on the structure relaxed from parallel spins. With the two compared states relaxed and with the full k-points, the best other state lies 30 meV per Fe or Ni atom higher. The list leaves out further states, from +65 up."]}}